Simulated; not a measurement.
{"formula": "C10H10BrClN2OS", "space_group": "P-1", "property": "refractive index and optical absorption", "method": {"name": "r²SCAN+rVV10 by independent particles, moved to HSE06's gap, without excitons, local fields, phonons or spin–orbit coupling", "program": "dft", "known_error": "In our tests on three crystals of molecules or rare-gas atoms the refractive index was 6 to 9% too high, partly because their relaxed cells are denser than the measured ones."}, "notes": ["Local fields, which are strong in a molecule or a molecular ion, would lower the index most along its bonds, and can halve the birefringence, though they hardly changed a carbonate's.", "The onsets rest on HSE06's gap, which is too narrow in such crystals, and leave out excitons, which lower a real edge and so take back much of that error, or reverse it. In our two tests, that gap lay 0.3 and 0.4 eV above the measured edge of absorption.", "Coordinates of k are in the reciprocal axes of the conventional cell.", "The remaining notes are on the crystal's structure and ground state.", "In a crystal of molecules, the gap in r²SCAN+rVV10 was typically 35 to 45% narrower than by G₀W₀ in our tests."], "structure": {"cell": {"a": 5.307, "b": 8.123, "c": 13.541, "alpha": 92.9, "beta": 95.34, "gamma": 92.01}, "sites": [["C", "2i", -0.0093, 0.3696, 0.3394], ["C", "2i", 0.1303, 0.7403, 0.5906], ["C", "2i", 0.1779, 0.9138, 0.6356], ["C", "2i", 0.263, 0.6331, 0.0658], ["C", "2i", 0.2767, 0.1922, 0.9158], ["C", "2i", 0.3572, 0.567, 0.3314], ["C", "2i", 0.352, 0.6963, 0.9821], ["C", "2i", 0.3663, 0.2572, 0.832], ["C", "2i", 0.4021, 0.6539, 0.1588], ["C", "2i", 0.4157, 0.2176, 0.0075], ["H", "2i", 0.0227, 0.7404, 0.5179], ["H", "2i", 0.082, 0.5657, 0.0602], ["H", "2i", 0.0977, 0.1225, 0.909], ["H", "2i", 0.1289, 0.5047, 0.2117], ["H", "2i", 0.2701, 0.4409, 0.4509], ["H", "2i", 0.2731, 0.9151, 0.7104], ["H", "2i", 0.3151, 0.6905, 0.5787], ["H", "2i", 0.2859, 0.9891, 0.5891], ["H", "2i", 0.245, 0.6783, 0.9101], ["H", "2i", 0.2559, 0.239, 0.761], ["O", "2i", 0.1, 0.6228, 0.7468], ["N", "2i", 0.2047, 0.4588, 0.3788], ["N", "2i", 0.2906, 0.5756, 0.2346], ["S", "2i", 0.403, 0.3291, 0.6005], ["Br", "2i", 0.2862, 0.1372, 0.1229], ["Cl", "2i", 0.1186, 0.9854, 0.3544]], "relaxed_in": "r²SCAN+rVV10", "starting_structure": "a measured one from the Crystallography Open Database"}, "values": {"refractive_index_at_long_wavelengths": 1.86, "electronic_permittivity": 3.45, "refractive_index_at_589_nm": 1.94, "refractive_index_at_589_nm_by_polarisation": {"at 33° from b": 1.62, "at 35° from a": 1.98, "at 16° from c": 2.16}, "birefringence_at_long_wavelengths": 0.431, "birefringence_at_589_nm": 0.54, "abbe_number": 13, "onset_of_direct_absorption_at_1_per_μm_eV": 3.38, "onset_above_band_gap_eV": 0.08, "onset_of_direct_absorption_at_10_per_μm_eV": 3.45, "direct_absorption_at_589_nm_per_μm": 0, "efficiency_of_an_ideal_solar_cell_0.5_μm_thick_by_direct_absorption_percent": 1.8}, "ground_state": {"method": "r²SCAN+rVV10", "program": "dft", "energy_above_hull_meV_per_atom": 272, "magnetic_order": "none"}, "notes_on_the_results": {"notes": ["Every transition is moved up by 0.70 eV, which makes the least direct gap 3.36 eV, as in HSE06. The band gap in HSE06 is 3.30 eV, and without phonons nothing is absorbed between the two.", "The transition across r²SCAN+rVV10's least direct gap, at the zone-boundary point k = (0.5, 0, 0), is forbidden or nearly so: its Kane energy 2|p|²/m is under 0.01 eV. The first transition at that point whose mean Kane energy is 1 eV or more lies 1.12 eV higher. But absorption is strong just above that gap, so the transition across the least direct gap doesn't describe the edge.", "Some polarisation reaches 1 per μm at 3.37 eV, and at 3.86 eV all of them do, a spread of 0.50 eV. The first polarisation lies at 10° from c and the last at 41° from a, 88° apart.", "Up to 10 eV, the mean ε₂, smoothed by 0.1 eV, has 5 peaks, of which the lowest in energy and the most prominent are 2.9 at 3.7 eV, 2.4 at 4.8 eV, 2.0 at 6.1 eV and 4.0 at 9.4 eV.", "The remaining notes are on the crystal's structure and ground state.", "Its volume ends 6% smaller than in the measured structure from which it began. The calculation leaves out thermal and zero-point expansion."]}, "run_times": {"this_property": ["HSE06 single point with band energies (52 atoms, 20 k-points, bands at 6 k-points): 30 s on 32 vCPUs (AMD EPYC).", "r²SCAN+rVV10 single point with independent-particle optics (52 atoms, 30 k-points, 220 bands, k·p interpolation between the k-points): 38 s on 16 vCPUs (AMD EPYC).", "r²SCAN+rVV10 single point with independent-particle optics (52 atoms, 30 k-points, 1 k-point for the optics, 76 empty bands): 24 s on 16 vCPUs (AMD EPYC).", "Together these used 33 vCPU-minutes."]}}